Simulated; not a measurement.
{"formula": "PtAg", "space_group": "R-3m", "property": "Bader charges", "method": {"name": "r²SCAN, with Bader's analysis of the density", "program": "our DFT code", "known_error": "In our tests on over 100 crystals, our DFT code's and VASP's mean charges of an element differed by 0.01 e in the median, and by about 0.3 e at most, in perchlorates, where our DFT code's match a calculation with all the electrons."}, "notes": ["A Bader charge is not an oxidation state: in a salt it's usually smaller, and in an alloy it also counts how the atoms share the space.", "Our own script averages the atoms' charges, and gives any maximum of the density on a bond between two like atoms of a non-metal or metalloid to those atoms.", "Electrons between the atoms, as in an electride, count as an atom's unless the density has a maximum there.", "The values leave out spin–orbit coupling."], "values": {"mean_charges_e": {"Pt": -0.23, "Ag": 0.23}, "mean_basin_volumes_Å3": {"Pt": 17.4, "Ag": 14.7}}, "structure": {"cell": {"a": 2.791, "c": 14.241}, "sites": [["Pt", "3a", 0, 0, 0], ["Ag", "3b", 0, 0, 0.5]], "relaxed_in": "r²SCAN", "starting_structure": "a calculated one from the Materials Project"}, "ground_state": {"method": "r²SCAN", "program": "our DFT code", "energy_above_hull_meV_per_atom": 0, "magnetic_order": "none"}, "run_times": {"this_property": ["Our DFT code, r²SCAN single point with Bader charges (2 atoms, 6,912 k-points): 11 s on 4 vCPUs (AMD EPYC)."]}}